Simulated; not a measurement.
{"formula": "MgZnSe2", "space_group": "P-4m2", "property": "a dopant's or impurity's charge states, levels and formation energy", "of": {"defect": "Hf on Zn's site"}, "series": ["Guests on Zn's site in MgZnSe2 (P-4m2)", "Hf on Zn's site in different crystals"], "results": {"r²SCAN+rVV10": {"method": {"name": "r²SCAN+rVV10 supercell at one k-point, searched from several starting structures in PBEsol, corrected for its size, and set against HSE06's band edges, with the energies of the states that are stable or nearly so from a larger supercell of 96 atoms", "program": "VASP 6.6.1 for the supercells and the alignment of the band edges, and our DFT code for the host's permittivities, gap in HSE06 and competing phases, with our own scripts for the search, the relaxations and the size correction", "known_error": "As it's run here, against 33 measured levels of 4d and 5d metals on a site (21 in Si or Ge), this method was 0.18 eV off on average, or 14% of the gap (35% at worst), and mostly too high, where guessing mid-gap is 26% off. Any that it didn't find in the gap (5) count as at its edge. That passed our mark. The tests of the method as it's run here weren't blind: the calculation, and our rules for which values count, were refined after results on those cases had been seen, though nothing was fitted to them. Formation energies were checked only for 8 interstitial 3d metals in Si, and were 0.43 eV (16%) from measured ones on average, and mostly too low.", "formation_energies": "They are VASP's, all raised by 0.03 eV, which is our DFT code's difference from it on single points at a charge of +2, each with its own elements. That is because VASP's PAW files here are lighter."}, "values": {"host_band_gap_in_HSE06_eV": 2.94, "stable_charges": [2, 1, 0], "transition_levels": [{"charges": "+2/+1", "above_valence_band_eV": 1.96, "below_conduction_band_eV": 0.98}, {"charges": "+1/0", "above_valence_band_eV": 2.62, "below_conduction_band_eV": 0.33}], "formation_energy_with_fermi_level_at_valence_band_top_eV": {"+2": -1.74, "+1": 0.23, "0": 2.85, "-1": 5.96}, "formation_energy_with_fermi_level_in_mid_gap_eV": 1.21, "growth_for_these_energies": {"favours_the_defect": "most", "chemical_potentials_from_elements_at_0_K_eV": {"Hf": -1.33, "Zn": -0.01}, "in_equilibrium_with": ["the phases into which the crystal would decompose, in its place", "solid Hf₅Zn₃₉ (structure by analogy)", "solid ZnSe from the Materials Project", "solid HfSe₂ from the Materials Project"]}, "unpaired_electrons": {"+2": 0, "+1": 1, "0": 0}}, "bader_charges": {"method": "Bader's partition of r²SCAN+rVV10's density in our DFT code, on VASP's structures and spins, in units of e. They are usually much smaller than formal charges.", "by_the_cell's_charge": {"+2": {"guest": 2.07, "atom_that_it_replaces": 0.85, "nearest_neighbours": [{"element": "Se", "count": 4, "mean_charge": -1.25, "in_the_perfect_crystal": -1.25}]}, "+1": {"guest": 1.78, "atom_that_it_replaces": 0.85, "nearest_neighbours": [{"element": "Se", "count": 4, "mean_charge": -1.3, "in_the_perfect_crystal": -1.25}]}, "0": {"guest": 1.91, "atom_that_it_replaces": 0.85, "nearest_neighbours": [{"element": "Zn", "count": 1, "mean_charge": 0.05, "in_the_perfect_crystal": 0.85}, {"element": "Se", "count": 4, "mean_charge": -1.3, "in_the_perfect_crystal": -1.25}]}}}, "second_code": {"method": "Our DFT code repeated the stable states in r²SCAN+rVV10 as single points on VASP's structures and spins, with its own PAW files and its own energies of the elements. It then searched each for a lower electronic state, with the spin free and the atoms held. The structures, the band edges, any change in a larger supercell and any hydrogen-like estimate are taken from the first calculation, so those aren't checked.", "levels_above_valence_band": {"(+2/+1)": {"VASP_eV": 1.96, "dft_eV": 1.95, "difference_as_percent_of_the_gap": -0.4}, "(+1/0)": {"VASP_eV": 2.62, "dft_eV": 2.65, "difference_as_percent_of_the_gap": 1.1}}, "formation_energy_from_the_elements_in_mid_gap": {"VASP_eV": -0.14, "dft_eV": -0.12, "difference_as_percent": 18.1}, "search_by_charge": {"+2": "It found no state more than 0.05 eV lower.", "+1": "It found no state more than 0.05 eV lower.", "0": "It found no state more than 0.05 eV lower."}}, "g0w0": {"method": "Our DFT code ran G₀W₀ from r²SCAN, without spin–orbit coupling, on the host's own cell, with a k-mesh of 4×4×3, and on the defect's closed shells, with the supercell's 48 sites and one k-point. A closed shell's quasiparticle gives the level with the atoms held, and our own code corrects that for the cell's size, taking its charge as a point. VASP's energy of the relaxation that follows is added where an electron leaves, and subtracted where one arrives. A level that takes several electrons at once is the mean of its steps. These levels weren't converged in the cell's size or checked against measurements, and a d or f level can depend strongly on the functional from which G₀W₀ starts.", "host's_gap_eV": 3.52, "levels": {"(+2/+1)": {"r²SCAN+rVV10's_level_as_percent_of_HSE06's_gap": 67, "G₀W₀'s_level_above_its_valence_band_eV": 2.39, "as_percent_of_its_gap": 68, "steps": [{"from_charge": 2, "to_charge": 1, "G₀W₀'s_level_with_the_atoms_held_eV": 2.57, "r²SCAN+rVV10's_relaxation_energy_eV": 0.28, "change_in_a_larger_supercell_eV": 0.1}]}, "(+1/0)": {"r²SCAN+rVV10's_level_as_percent_of_HSE06's_gap": 89, "G₀W₀'s_level_above_its_valence_band_eV": 2.96, "as_percent_of_its_gap": 84, "steps": [{"from_charge": 0, "to_charge": 1, "G₀W₀'s_level_with_the_atoms_held_eV": 1.55, "r²SCAN+rVV10's_relaxation_energy_eV": 1.45, "change_in_a_larger_supercell_eV": -0.04}]}}}}, "HSE06": {"method": {"name": "HSE06 supercell at one k-point, with the atoms relaxed from where r²SCAN+rVV10 left them after a search in PBEsol, and corrected for its size, with r²SCAN+rVV10's changes of energy in a larger supercell of 96 atoms", "program": "Our DFT code, after the semilocal runs in VASP 6.6.1, with our own scripts for the search, the relaxations and the size correction", "known_error": "As it's run here, against 33 measured levels of 4d and 5d metals on a site (21 in Si or Ge), this method was 0.12 eV off on average, or 10% of the gap (32% at worst), and mostly too high, where guessing mid-gap is 26% off. Any that it didn't find in the gap (6) count as at its edge. That passed our mark. The tests of the method as it's run here weren't blind: the calculation, and our rules for which values count, were refined after results on those cases had been seen, though nothing was fitted to them."}, "values": {"host_band_gap_eV": 2.94, "stable_charges": [2, 1, 0], "transition_levels": [{"charges": "+2/+1", "above_valence_band_eV": 1.97, "below_conduction_band_eV": 0.97}, {"charges": "+1/0", "above_valence_band_eV": 2.76, "below_conduction_band_eV": 0.18}]}}, "DD-RSH-CAM": {"method": {"name": "DD-RSH-CAM supercell at one k-point, with the atoms relaxed from where r²SCAN+rVV10 left them after a search in PBEsol, and corrected for its size, with r²SCAN+rVV10's changes of energy in a larger supercell of 96 atoms", "program": "Our DFT code, after the semilocal runs in VASP 6.6.1, with our own scripts for the search, the relaxations and the size correction", "known_error": "As it's run here, against 31 measured levels of 4d and 5d metals on a site (21 in Si or Ge), this method was 0.17 eV off on average, or 13% of the gap (32% at worst), and mostly too high, where guessing mid-gap is 25% off. Any that it didn't find in the gap (6) count as at its edge. That passed our mark. It gave no value for 2 more. The tests of the method as it's run here weren't blind: the calculation, and our rules for which values count, were refined after results on those cases had been seen, though nothing was fitted to them."}, "values": {"host_band_gap_eV": 3.75, "stable_charges": [2, 1, 0, -1], "transition_levels": [{"charges": "+2/+1", "above_valence_band_eV": 2.36, "below_conduction_band_eV": 1.4}, {"charges": "+1/0", "above_valence_band_eV": 3.39, "below_conduction_band_eV": 0.36}, {"charges": "0/-1", "above_valence_band_eV": 3.58, "below_conduction_band_eV": 0.17}], "capture_of_a_carrier": {"charge_before": 1, "captures": "hole", "zero_phonon_line_eV": 2.36, "relaxation_energy_eV": 0.41, "mean_phonon_energy_meV": 30, "huang_rhys_factor": 13.9, "classical_barrier_to_nonradiative_capture_eV": 2.3, "emission_peak_if_radiative_eV": 1.94, "emission_width_at_300_K_eV": 0.36}}}}, "formation_energy_from_the_elements_in_mid_gap": {"about": "The guest comes from its element at 0 K, and any atom that it replaces returns to its own, so no compound limits their chemical potentials. The Fermi level is in the middle of HSE06's gap, and each method has its own lowest charge there. The elements have r²SCAN's structures and magnetic orders in each method, but for weak moments and moves worth under 0.05 eV, and any change that r²SCAN found in a larger supercell is added in each. Unless it's noted otherwise, the r²SCAN and rev-vdW-DF2 values are VASP's, shifted by our DFT code's difference from it on single points in r²SCAN. The HSE06 value comes from the same code and supercells as its levels, with no dispersion forces. The rev-vdW-DF2 value comes from single points in VASP on r²SCAN's structures and spins, at each charge within 0.5 eV of the lowest in r²SCAN. HSE06's and rev-vdW-DF2's formation energies haven't been checked against measurements. HSE06's value rests on elemental Hf, and a hybrid is poorly suited to a metal with partly filled d bands.", "r²SCAN+rVV10": {"program": "VASP, shifted towards our DFT code", "charge": 2, "energy_eV": -0.12}, "HSE06": {"program": "our DFT code", "charge": 2, "energy_eV": 0.01, "by_charge_with_fermi_level_at_valence_band_top_eV": {"+2": -2.93, "+1": -0.95, "0": 1.8}}, "rev-vdW-DF2": {"program": "VASP, shifted towards our DFT code", "charge": 2, "energy_eV": 0.07}, "agreement": {"on_the_sign": "too near zero to tell", "spread_eV": 0.19}}, "explaining_quantities": {"about": "These are for the first supercell, and the charges that came out stable, except those whose energy is only an estimate. Each functional relaxes from the last one's structure, and stops once it's predicted to gain under 8 meV more (16 in r²SCAN, after its first step), so distances may be a few hundredths of an Å off its own minimum, or still the last one's. One k-point can split bonds that should be equal, by as much as 6% for a soft centre in a narrow gap, and so a splitting of that size doesn't show a real distortion. A guest's move off its site may be false too. Orbitals are Kohn–Sham ones at the supercell's one k-point, which misses the band edges, and count from that functional's own valence-band top with no correction for the cell's charge, so they aren't transition levels. The nearest atoms needn't all be bonded.", "host_band_edges_on_r²SCAN+rVV10's_structure_with_the_mean_potentials_aligned": {"r²SCAN+rVV10": {"valence_band_top_eV": 0.0, "conduction_band_bottom_eV": 2.42}, "HSE06": {"valence_band_top_eV": -0.35, "conduction_band_bottom_eV": 2.6}}, "host_static_permittivity_in_r²SCAN_principal_values": [7.8, 8.1, 8.1], "r²SCAN+rVV10": {"moments_and_shares": "within VASP's atomic spheres", "nearest_atoms_of_the_replaced_atom_Å": {"Se": [2.47, 2.47, 2.47, 2.47]}, "by_charge": {"+2": {"no_atom_moved_in_this_functional": true, "nearest_atoms_Å": {"Se": [2.52, 2.52, 2.53, 2.53]}, "guest_off_its_site_Å": 0.01, "largest_move_of_a_host_atom_Å": 0.19, "the_cell's_moment_μB": 0, "highest_filled_orbital": {"eV": -0.33, "percent_on_the_guest": 0}, "lowest_empty_orbital": {"eV": 2.17, "percent_on_the_guest": 72}}, "+1": {"no_atom_moved_in_this_functional": true, "nearest_atoms_Å": {"Se": [2.55, 2.55, 2.56, 2.56]}, "guest_off_its_site_Å": 0.01, "largest_move_of_a_host_atom_Å": 0.15, "the_cell's_moment_μB": 1, "moment_on_the_guest_μB": 0.57, "highest_filled_orbital": {"eV": 2.09, "percent_on_the_guest": 72}, "lowest_empty_orbital": {"eV": 2.88, "percent_on_the_guest": 80}}, "0": {"no_atom_moved_in_this_functional": true, "nearest_atoms_Å": {"Se": [2.52, 2.56, 2.56, 2.71], "Zn": [2.72]}, "guest_off_its_site_Å": 0.41, "largest_move_of_a_host_atom_Å": 1.45, "the_cell's_moment_μB": 0, "highest_filled_orbital": {"eV": 1.27, "percent_on_the_guest": 24}, "lowest_empty_orbital": {"eV": 2.64, "percent_on_the_guest": 70}}}}, "HSE06": {"moments_and_shares": "Hirshfeld's and Voronoi's, in our DFT code", "nearest_atoms_of_the_replaced_atom_Å": {"Se": [2.47, 2.47, 2.47, 2.47]}, "by_charge": {"+2": {"nearest_atoms_Å": {"Se": [2.51, 2.51, 2.51, 2.52]}, "guest_off_its_site_Å": 0.01, "largest_move_of_a_host_atom_Å": 0.18, "the_cell's_moment_μB": 0, "highest_filled_orbital": {"eV": -0.35, "percent_on_the_guest": 0}, "lowest_empty_orbital": {"eV": 2.83, "percent_on_the_guest": 52}}, "+1": {"nearest_atoms_Å": {"Se": [2.59, 2.59, 2.59, 2.59]}, "guest_off_its_site_Å": 0.01, "largest_move_of_a_host_atom_Å": 0.15, "the_cell's_moment_μB": 1, "moment_on_the_guest_μB": 0.7, "highest_filled_orbital": {"eV": 2.08, "percent_on_the_guest": 61}, "lowest_empty_orbital": {"eV": 3.51, "percent_on_the_guest": 60}}, "0": {"nearest_atoms_Å": {"Se": [2.53, 2.56, 2.57, 2.75], "Zn": [2.76]}, "guest_off_its_site_Å": 0.42, "largest_move_of_a_host_atom_Å": 1.4, "the_cell's_moment_μB": 0, "highest_filled_orbital": {"eV": 1.47, "percent_on_the_guest": 18}, "lowest_empty_orbital": {"eV": 3.26, "percent_on_the_guest": 49}}}}, "DD-RSH-CAM": {"moments_and_shares": "Hirshfeld's and Voronoi's, in our DFT code", "nearest_atoms_of_the_replaced_atom_Å": {"Se": [2.48, 2.48, 2.48, 2.48]}, "by_charge": {"+2": {"nearest_atoms_Å": {"Se": [2.52, 2.52, 2.52, 2.52]}, "guest_off_its_site_Å": 0.0, "largest_move_of_a_host_atom_Å": 0.18, "the_cell's_moment_μB": 0, "highest_filled_orbital": {"eV": -0.37, "percent_on_the_guest": 0}, "lowest_empty_orbital": {"eV": 3.54, "percent_on_the_guest": 53}}, "+1": {"nearest_atoms_Å": {"Se": [2.58, 2.58, 2.59, 2.59]}, "guest_off_its_site_Å": 0.01, "largest_move_of_a_host_atom_Å": 0.14, "the_cell's_moment_μB": 1, "moment_on_the_guest_μB": 0.71, "highest_filled_orbital": {"eV": 2.12, "percent_on_the_guest": 62}, "lowest_empty_orbital": {"eV": 4.24, "percent_on_the_guest": 58}}, "0": {"nearest_atoms_Å": {"Se": [2.54, 2.56, 2.57, 2.74], "Zn": [2.79]}, "guest_off_its_site_Å": 0.44, "largest_move_of_a_host_atom_Å": 1.31, "the_cell's_moment_μB": 0, "highest_filled_orbital": {"eV": 1.75, "percent_on_the_guest": 20}, "lowest_empty_orbital": {"eV": 4.01, "percent_on_the_guest": 49}}, "-1": {"nearest_atoms_Å": {"Se": [2.59, 2.6, 2.65, 2.75], "Zn": [2.81]}, "guest_off_its_site_Å": 0.48, "largest_move_of_a_host_atom_Å": 1.3, "the_cell's_moment_μB": 1, "moment_on_the_guest_μB": 0.67, "highest_filled_orbital": {"eV": 2.58, "percent_on_the_guest": 57}, "lowest_empty_orbital": {"eV": 4.45, "percent_on_the_guest": 44}}}}}, "structure": {"host": {"relaxed_in": "r²SCAN+rVV10", "relaxed_by": "our DFT code", "cell": {"a": 4.081, "c": 5.816}, "sites": [["Mg", "1a", 0, 0, 0], ["Zn", "1c", 0.5, 0.5, 0.5], ["Se", "2g", 0, 0.5, 0.2628]], "starting_structure": "an ordered model of a disordered alloy, made by putting other elements into a structure from the Materials Project or the Crystallography Open Database and relaxing it with the learned potential PET-OMat"}, "defect_in_r²SCAN+rVV10": {"supercell_vectors_Å": [[-4.081, -8.161, -5.816], [4.081, -8.161, 5.816], [-8.161, 4.081, 5.816]], "the_16_nearest_atoms_from_the_guest_by_charge_Å": {"+2": [["Se", -0.01, 2.11, 1.39], ["Se", 2.1, 0.01, -1.4], ["Se", 0.0, -2.11, 1.38], ["Se", -2.1, 0.0, -1.41], ["Mg", 2.1, 2.03, 2.95], ["Mg", 2.1, -2.05, 2.95], ["Mg", -2.11, -2.04, 2.96], ["Mg", 2.04, -2.09, -2.97], ["Mg", -2.1, 2.04, 2.98], ["Mg", -2.02, -2.11, -2.99], ["Mg", -2.03, 2.1, -3.0], ["Mg", 2.04, 2.12, -2.98], ["Zn", -4.22, 0.0, 0.09], ["Zn", 4.23, 0.01, 0.11], ["Zn", 0.0, 4.23, -0.1], ["Zn", 0.01, -4.23, -0.12]], "+1": [["Se", 0.0, -2.15, 1.38], ["Se", -0.01, 2.15, 1.38], ["Se", -2.15, 0.0, -1.39], ["Se", 2.16, 0.01, -1.37], ["Mg", 2.05, -2.06, -2.93], ["Mg", 2.07, 2.04, 2.94], ["Mg", 2.08, -2.04, 2.93], ["Mg", -2.03, -2.07, -2.95], ["Mg", -2.07, -2.04, 2.95], ["Mg", -2.03, 2.07, -2.96], ["Mg", -2.07, 2.04, 2.96], ["Mg", 2.05, 2.08, -2.94], ["Zn", 0.03, -4.19, -0.07], ["Zn", -4.2, 0.0, 0.07], ["Zn", 0.0, 4.2, -0.06], ["Zn", 4.22, 0.01, 0.08]], "0": [["Se", 0.02, 1.7, 1.85], ["Se", 2.23, -0.41, -1.19], ["Se", -2.22, -0.42, -1.21], ["Se", -0.02, -2.25, 1.51], ["Zn", -0.06, 2.63, -0.69], ["Mg", 1.89, 1.75, -2.63], ["Mg", -1.98, 1.74, -2.63], ["Mg", 2.03, -2.44, -2.77], ["Mg", -2.13, 1.71, 3.24], ["Zn", -4.22, -0.37, 0.3], ["Zn", 4.25, -0.33, 0.35], ["Mg", 2.14, 1.7, 3.3], ["Mg", -2.19, -2.45, -2.83], ["Mg", 2.01, -2.3, 3.12], ["Mg", -2.01, -2.37, 3.15], ["Zn", 0.01, -4.42, 0.25]]}}}, "notes": {"on all the methods": ["Charges from +2 to −4 were calculated, in a supercell of 48 atoms whose images lie 10.8 Å apart. There, at one mean-value k-point, away from Γ, VASP relaxed 72 defect structures with PBEsol, and then, with r²SCAN+rVV10, the best at each charge that the defect held. A relaxation stops, often at its first step in the second functional, once it is predicted to gain under 4 meV more in the first or 8 meV in the second (16 after its first step), and that gain is counted. One that runs out of steps may have up to 50 meV left. The size correction (after Kumagai and Oba) uses a static permittivity of 7.8 to 8.1 by axis. Of the structures in PBEsol, 32 began from random distortions, at charges of +2, +1, 0 and −1. Where PBEsol left other forms near the best there, the lowest few were relaxed in r²SCAN+rVV10 too. Last, six in PBEsol began from the best structure of a nearby charge. That stage found no clearly lower state that is counted.", "Only the nearest neighbours are listed, so longer bonds may be left out.", "Every value leaves out spin–orbit coupling, which in r²SCAN+rVV10 narrows the host's gap by 0.12 eV (5%). It is strong in the 5d shell of Hf, so any level or spin that involves that shell is less sure.", "The host was relaxed with its symmetry kept. On a coarser k-mesh that both codes took, VASP's gap with the supercell's PAW files differs from our DFT code's in HSE06 by −0.015 eV (−0.5%), and in DD-RSH-CAM by −0.023 eV (−0.6%).", "DD-RSH-CAM's share of exact exchange comes from the electronic permittivity in r²SCAN, and wasn't made self-consistent. Fitted to the screening in the random-phase approximation on r²SCAN's bands, its inverse range is 1.19 Å⁻¹.", "The search can still miss a lower structure. In 91 settled defects of a random sample, twelve further random starting structures at each charge that they held lowered the least energy at some Fermi level by over 0.1 eV in 11, in r²SCAN's first supercell. The median of those falls was 0.4 eV (17% of the gap), and the largest 1.9 eV. Counting unstable charges too, 27 of 424 states fell by over 0.1 eV. This record's values include no such further random structures.", "To scale any error here, 0.1 eV is 3.4% of this crystal's gap in HSE06. The tests and other runs of ours that the methods' notes cite mostly used earlier builds of the programs."], "on r²SCAN+rVV10": ["Aligned by the mean electrostatic potential, HSE06's valence-band top lies 0.35 eV below r²SCAN+rVV10's, and its conduction-band bottom 0.18 eV above r²SCAN+rVV10's, whose gap is 2.42 eV with the supercell's settings. Unless it is said below, a deep level stays put while those edges move, so its depth changes by that edge's shift.", "With r²SCAN+rVV10, VASP also relaxed the states that are stable or nearly so in a larger supercell, of 96 atoms whose images lie 14.2 Å apart, and corrected them likewise. That changed their energies by −0.02 eV at +2, +0.08 eV at +1, +0.04 eV at 0 and +0.11 eV at −1. The results include those changes, while the structures and the relaxation that follows a capture are the first cell's. Any other charge takes the change of the nearest one that was repeated. Counting from the valence-band top, the first cell alone gave (+2/+1) at 1.87 eV; (+1/0) at 2.66 eV.", "No negative state was found to be stable in the gap (though the crossing (0/−1) lies only 0.17 eV inside the conduction band).", "At a charge of +2, it has 4 Se at 2.52 Å, where Zn had 4 Se at 2.46 Å. At a charge of +1, with one unpaired electron and 81% of the atoms' spin on one Hf, it has 4 Se at 2.56 Å, where Zn had 4 Se at 2.46 Å. At a charge of 0, it has 4 Se at 2.52 to 2.71 Å and 1 Zn at 2.72 Å, where Zn had 4 Se at 2.46 Å, and lies 0.4 Å off the site, and one Zn atom has moved 1.4 Å towards the defect's site.", "These energies put the crystal 29 meV per atom above its competing phases of other formulas, which is within the functional's error, so it is taken as level with them, which narrows the chemical potentials' range or fixes them.", "Of that relaxation, 0.13 eV is the correction for the cell's size, mostly for the ions' polarisation beyond it. The motion and its forces are only those within the cell. By the forces that set off that motion, the phonons' mean energy is 28 meV, and so the Huang–Rhys factor is 10. That makes the band 0.21 eV wide at half its height in the cold, and 0.30 eV at 300 K. The two states' parabolas cross 2.5 eV up, which is the classical barrier to capture without light. Any error in HSE06's gap passes into these energies. Stiff modes rule the phonons' mean energy, so the Huang–Rhys factor is a lower bound. This isn't the light of a transition within Hf's own d or f shells, which wasn't calculated. In our tests of an earlier version of this method in GaN, emission peaks were 0.15 to 0.9 eV too low, or 4 to 26% of its gap.", "Where Hf has a partly filled d or f shell, its levels are less sure, since r²SCAN misplaces such a shell.", "With the Fermi level at the valence-band top, the formation energy is 9.83 eV at a charge of −2, 12.95 eV at −3 and 17.50 eV at −4. By these runs those charges are never stable, and in a larger cell the defect may not keep them.", "With the Fermi level less than 0.87 eV above the valence-band top its energy is below zero, so it would form until it had pushed the Fermi level back.", "HSE06 often makes so wide a gap too narrow, by a few tenths of an eV or, in the widest, by over 2 eV, so levels may lie further from one edge or both than is given, and one just inside the true gap may be missed. The edges' error also passes into the formation energies of charged states, and of those with a shallow or localised carrier.", "The chemical potentials rest on energies at 0 K in r²SCAN+rVV10, by our DFT code, of the elements, the host and any competing phases, each relaxed within its symmetry and searched for lower magnetic states in small cells. Those phases were picked from lists of known and predicted crystals by earlier calculations and learned potentials' estimates, so one may have been missed. Unmeasured cells that seem to be only the host with a little of the guest weren't counted.", "The potentials depend on a compound of which our lists have no measured structure. If it isn't really so stable, the defect would usually cost less."], "on HSE06": ["Our DFT code then relaxed the perfect cell and eight of the defect's structures in HSE06, on the same lattice but without dispersion forces. The perfect cell's atoms moved by up to 0.01 Å, which gained 0.00 eV, and the defect's structures were given the same moves beforehand. The valence-band top and the gap of 2.94 eV are HSE06's by our DFT code for the crystal's own cell, whose atoms were relaxed likewise, but on a k-mesh and with its symmetry kept. That hardly changed the gap.", "At each structure's end our DFT code searched for a lower electronic state, with the net spin free. The atoms were held in that search, so it can miss a state that is lower only once they have moved. For the states that count it found none more than 0.03 eV lower.", "With r²SCAN+rVV10, VASP also relaxed the states that are stable or nearly so in a larger supercell, of 96 atoms whose images lie 14.2 Å apart, and corrected them likewise. That changed their energies by −0.02 eV at +2, +0.08 eV at +1, +0.04 eV at 0 and +0.11 eV at −1. HSE06 wasn't run in that cell, and its energies at those charges are given the same changes. Any other charge takes the change of the nearest one that was repeated.", "No negative state was found to be stable in the gap (though the crossing (0/−1) lies only 0.20 eV inside the conduction band).", "At a charge of +2, it has 4 Se at 2.52 Å, where Zn had 4 Se at 2.47 Å. At a charge of +1, with one unpaired electron and 70% of the atoms' spin on one Hf, it has 4 Se at 2.59 Å, where Zn had 4 Se at 2.47 Å. At a charge of 0, it has 4 Se at 2.53 to 2.75 Å and 1 Zn at 2.76 Å, where Zn had 4 Se at 2.47 Å, and lies 0.4 Å off the site, and one Zn atom has moved 1.4 Å towards the defect's site.", "The defect's own relaxation in HSE06 gained 0.00 eV at +2, 0.01 eV at +1, 0.02 eV at 0, 0.01 eV at −1, 0.02 eV at −2, 0.01 eV at −3 and 0.02 eV at −4.", "Of that relaxation, 0.16 eV is the correction for the cell's size, mostly for the ions' polarisation beyond it. The motion and its forces are only those within the cell. By the forces that set off that motion, the phonons' mean energy is 29 meV, and so the Huang–Rhys factor is 14. That makes the band 0.25 eV wide at half its height in the cold, and 0.36 eV at 300 K. The two states' parabolas cross 1.5 eV up, which is the classical barrier to capture without light. Any error in HSE06's gap passes into these energies. Stiff modes rule the phonons' mean energy, so the Huang–Rhys factor is a lower bound. This isn't the light of a transition within Hf's own d or f shells, which wasn't calculated. This hybrid's light, as it's calculated here, wasn't checked against measurement.", "Where Hf has a partly filled d or f shell, its levels are less sure, since its starting structures and spins come from semilocal functionals, and a hybrid too can misplace such a shell.", "HSE06 often makes so wide a gap too narrow, by a few tenths of an eV or, in the widest, by over 2 eV, so levels may lie further from one edge or both than is given, and one just inside the true gap may be missed."], "on DD-RSH-CAM": ["Our DFT code then relaxed the perfect cell and nine of the defect's structures in DD-RSH-CAM, on the same lattice but without dispersion forces. The perfect cell's atoms moved by up to 0.02 Å, which gained 0.04 eV, and the defect's structures were given the same moves beforehand. The valence-band top and the gap of 3.75 eV are DD-RSH-CAM's by our DFT code for the crystal's own cell, whose atoms were relaxed likewise, but on a k-mesh and with its symmetry kept. That widened the gap by 0.01 eV. DD-RSH-CAM's share of exact exchange falls from 100% at short range to 19% at long range, which is the inverse of the crystal's electronic permittivity, and is half way between at 0.4 Å.", "At each structure's end our DFT code searched for a lower electronic state, with the net spin free. The atoms were held in that search, so it can miss a state that is lower only once they have moved. For the states that count it found none more than 0.03 eV lower.", "With r²SCAN+rVV10, VASP also relaxed the states that are stable or nearly so in a larger supercell, of 96 atoms whose images lie 14.2 Å apart, and corrected them likewise. That changed their energies by −0.02 eV at +2, +0.08 eV at +1, +0.04 eV at 0 and +0.11 eV at −1. DD-RSH-CAM wasn't run in that cell, and its energies at those charges are given the same changes. Any other charge takes the change of the nearest one that was repeated.", "As the Fermi level rises through the gap, the defect's charge goes from +2 to +1, then 0, then −1. (+2/+1) lies 2.36 eV above the valence-band top and 1.40 eV below the conduction-band bottom. (+1/0) lies 3.39 eV above the valence-band top and 0.36 eV below the conduction-band bottom. (0/−1) lies 3.58 eV above the valence-band top and 0.17 eV below the conduction-band bottom.", "That puts (+2/+1) 0.98 eV and (+1/0) 0.33 eV below HSE06's conduction-band bottom.", "At a charge of +2, it has 4 Se at 2.52 Å, where Zn had 4 Se at 2.47 Å. At a charge of +1, with one unpaired electron and 71% of the atoms' spin on one Hf, it has 4 Se at 2.59 Å, where Zn had 4 Se at 2.47 Å. At a charge of 0, it has 4 Se at 2.54 to 2.74 Å and 1 Zn at 2.79 Å, where Zn had 4 Se at 2.47 Å, and lies 0.4 Å off the site, and one Zn atom has moved 1.3 Å towards the defect's site. At a charge of −1, with one unpaired electron and 66% of the atoms' spin on one Hf, it has 4 Se at 2.59 to 2.75 Å and 1 Zn at 2.81 Å, where Zn had 4 Se at 2.47 Å, and lies 0.5 Å off the site, and one Zn atom has moved 1.3 Å towards the defect's site.", "The defect's own relaxation in DD-RSH-CAM gained 0.01 eV at +2, 0.01 eV at +1, 0.04 eV at 0, 0.04 eV at −1, 0.05 eV at −2, 0.05 eV at −3 and 0.06 eV at −4.", "At a charge of +1 the defect can capture a hole from the valence-band top, which frees 2.36 eV. The atoms then move, by 2.0 amu^½ Å in mass-weighted distance, and give 0.41 eV to phonons, so the emission peaks at 1.94 eV. Of that relaxation, 0.16 eV is the correction for the cell's size, mostly for the ions' polarisation beyond it. The motion and its forces are only those within the cell. By the forces that set off that motion, the phonons' mean energy is 30 meV, and so the Huang–Rhys factor is 14. That makes the band 0.26 eV wide at half its height in the cold, and 0.36 eV at 300 K. The two states' parabolas cross 2.3 eV up, which is the classical barrier to capture without light. Any error in DD-RSH-CAM's gap passes into these energies. Stiff modes rule the phonons' mean energy, so the Huang–Rhys factor is a lower bound. This isn't the light of a transition within Hf's own d or f shells, which wasn't calculated. This hybrid's light, as it's calculated here, wasn't checked against measurement.", "Where Hf has a partly filled d or f shell, its levels are less sure, since its starting structures and spins come from semilocal functionals, and a hybrid too can misplace such a shell.", "The charge 0 is stable by only 0.09 eV, which is within this method's error, so it may not be stable at all."]}, "run_times": ["HSE06 single point, with a search for lower states, in our DFT code, 2 runs (48 atoms): 65 to 129 s each on 8 vCPUs (AMD EPYC).", "HSE06 relaxation, with a search for lower states, in our DFT code, 9 runs (48 atoms): 86 to 571 s each on 8 vCPUs (AMD EPYC, Intel Xeon).", "HSE06 band edges of the host in our DFT code (4 atoms): 5 s on 16 vCPUs (AMD EPYC).", "HSE06 relaxation of the host's own cell in our DFT code (4 atoms): 27 s on 8 vCPUs (Intel Xeon).", "HSE06 band edges of the host in our DFT code (4 atoms): 19 s on 8 vCPUs (Intel Xeon).", "DD-RSH-CAM single point, with a search for lower states, in our DFT code, 2 runs (48 atoms): 85 to 221 s each on 8 vCPUs (AMD EPYC).", "DD-RSH-CAM relaxation, with a search for lower states, in our DFT code, 10 runs (48 atoms): 173 to 1,891 s each on 8 vCPUs (AMD EPYC, Intel Xeon).", "DD-RSH-CAM band edges of the host in our DFT code (4 atoms): 6 s on 16 vCPUs (AMD EPYC).", "DD-RSH-CAM relaxation of the host's own cell in our DFT code (4 atoms): 16 s on 8 vCPUs (Intel Xeon).", "DD-RSH-CAM band edges of the host in our DFT code (4 atoms): 14 s on 8 vCPUs (Intel Xeon).", "HSE06 single point of a reference in our DFT code, 2 runs (2 atoms): 15 to 21 s each on 8 vCPUs (AMD EPYC).", "r²SCAN+rVV10 single point, with a search for lower states, in our DFT code, 4 runs (48 atoms): 40 to 68 s each on 8 vCPUs (AMD EPYC).", "r²SCAN+rVV10 single point of a reference in our DFT code, 2 runs (2 atoms): 4 to 7 s each on 8 vCPUs (AMD EPYC).", "G₀W₀ of the host in our DFT code (4 atoms): 22 s on 16 vCPUs (Intel Xeon).", "G₀W₀ of a doped supercell in our DFT code, 2 runs (48 atoms): 302 to 494 s each on 16 vCPUs (Intel Xeon)."]}